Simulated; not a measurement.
{"formula": "TbPuPBr2", "space_group": "P3m1", "property": "optical response and colour of a metal", "method": {"name": "r²SCAN+rVV10", "program": "our DFT code", "known_error": "In our tests on 21 metals, its reflectance near 633 nm missed the measured one by 4 percentage points in the median, but by 19 to 28 in copper, TiN and AuAl₂, and in an earlier test by 38 in VN."}, "notes": ["The spectrum is that of independent particles, without local fields or spin–orbit coupling. The free electrons' damping isn't calculated, but taken as 0.1 eV. The transitions between bands are smeared by 0.1 eV, and their lifetimes, which would smooth peaks and dips, are left out.", "A reflectance is a flat surface's at normal incidence, and the colour is that of its mirror reflection in daylight. They and ε are means over polarisations. The film is free-standing and has that mean ε, and the sunlight is AM1.5G. The sphere is far smaller than the wavelength, and a value for a range is a mean over photon energy. The dip is the lowest clear local minimum from 390 to 750 nm, and its place is only rough.", "The lowest plasmon is taken as the first energy at which ε₁ rises through zero with an ε₂ under 2, or under 5 if that zero is sharp. The strongest peak of energy loss can lie far higher. Over 8 eV ε₁ often grazes zero, so the plasmon can be many eV wide, and another zero could have counted. Its energy hasn't been tested against measurement.", "The remaining notes are on the crystal's structure and ground state.", "Tb is calculated as trivalent, with its 4f electrons held in the core, so their moment and levels are left out. Its PAW file is pslibrary's, regenerated with an added f projector that was set by agreement with VASP.", "A partly filled 5f shell has several states in r²SCAN, and a calculation can end in one that is up to 0.1 eV per atom above the lowest, with another gap and another ranking of the magnetic orders. In our tests, r²SCAN's volumes for metals with moments on plutonium ran from 6% too small to 10% too large.", "The ground state's moments on plutonium are the spins alone, without the orbital moments that spin–orbit coupling brings. The real moments on plutonium, and their order, may be quite different, and in many such metals they vanish.", "DFT can miss strong correlation in the 5f bands of plutonium, so the real states at the Fermi level may be quite different.", "Without a U, r²SCAN+rVV10 can turn an insulating oxide or halide with moments into a metal.", "The ground state's values with spin–orbit coupling are our DFT code's without it, plus the changes that VASP finds in r²SCAN, since our DFT code can't add it with our PAW files that hold 4f electrons in the core.", "r²SCAN+rVV10 can give a metal moments that are too large, or that the real one lacks, and can choose the wrong order."], "caution": "The crystal's structure or ground state is in some doubt; see the notes after the results.", "values": {"unscreened_plasma_energy_of_free_electrons_eV": 1.68, "least_unscreened_plasma_energy_over_polarisations_eV": 0.35, "polarisation_of_plasmon_and_onset": "across c", "lowest_plasmon_eV": 11.93, "interband_onset_eV": null, "reflectance_percent": {"450 nm": 22, "550 nm": 17, "633 nm": 16, "650 nm": 18}, "permittivity_at_633_nm": {"ε1": 3.5, "ε2": 2.3}, "dip_in_reflectance": {"wavelength_nm": 580, "reflectance_percent": 15}, "interband_ε2": {"0.5 eV": 4.7, "0.75 eV": 10, "1 eV": 18, "1.25 eV": 6.2, "1.5 eV": 4.8, "2 eV": 2.2, "3 eV": 6.0, "5 eV": 3.9}, "colour_CIELAB": {"L*": 49, "a*": -1, "b*": -10, "C*": 10}, "sunlight_absorbed_by_an_opaque_piece_percent": 70, "daylight_through_a_10_nm_film_percent": 76, "width_of_hyperbolic_range_eV": 0.01, "absorption_of_a_small_sphere_in_water_um2_per_um3": {"400 to 700 nm": 11, "700 to 1350 nm": 12}, "mean_interband_ε2_from_800_to_2500_nm": 9.5}, "structure": {"cell": {"a": 4.005, "c": 9.944}, "sites": [["Tb", "1a", 0, 0, 0], ["Pu", "1b", "1/3", "2/3", 0.3167], ["P", "1c", "2/3", "1/3", 0.1541], ["Br", "1a", 0, 0, 0.5058], ["Br", "1b", "1/3", "2/3", 0.8197]], "relaxed_in": "r²SCAN+rVV10", "starting_structure": "a calculated one from the Open Quantum Materials Database"}, "ground_state": {"method": "r²SCAN+rVV10", "program": "our DFT code", "energy_above_hull_meV_per_atom": 0, "magnetic_order_without_4f_moments": "ferromagnetic", "kind_of_order_is_decided_in_this_method": false}, "notes_on_the_results": {"notes": ["The free electrons' plasma energy is 1.68 eV (2.0 across c and 0.3 along c). The plasmon is given for light polarised across c, where the crystal conducts best. That polarisation's ε₁ first rises through zero at 0.43 eV, but with an ε₂ of 11 that is too damped to count as a plasmon. The lowest zero that is sharp, or has little loss, is the plasmon at 11.93 eV.", "Up to 8 eV, the mean ε₂ of the transitions between bands has local peaks of 18 at 1.0 eV and 6.0 at 3.0 eV. For light polarised across c, the ε₂ of the transitions between bands is already over 1 at 0.3 eV, the lowest energy that is looked at, so no onset is given. A clear window, in which it stays under 1 just above the plasmon, is looked for only where the plasmon lies under 5 eV.", "At 633 nm, depending on the polarisation, it reflects 13% across c and 22% along c, a contrast of 9 points.", "Between 0.5 and 5 eV, a small sphere of it in water absorbs with its most prominent peak at 1.66 eV, where its cross-section for each volume is 21 μm² per μm³ and ε is −0.71 + 4.3i for the polarisation that absorbs most. The sphere's plasmon needs ε₁ near −3.5 and a small ε₂.", "From 1.03 eV to 1.74 eV, ε₁ is negative for one polarisation and positive for another, and that is the widest of several such stretches. But to count as hyperbolic it has to be larger in size than ε₂ in both, and no such range is 0.05 eV wide. Within that stretch it comes nearest at 1.24 eV, where ε is −5.8 + 9.1i across c and 8.1 + 1.6i along c.", "These are the figures of the magnetic order that is given, and can change much with that order. The plasma energy and colour can be far off if the moments are false. Correlation, which makes the electrons of a narrow f band heavier, is left out, so the real plasma energies are probably lower. Local fields would change ε most for light polarised perpendicular to its layers. The 4f electrons of Tb are held in the core, so every transition from or to them is missing. r²SCAN+rVV10 misplaces the f levels of Pu, so the transitions from or to them are unreliable.", "The remaining notes are on the crystal's structure and ground state.", "The magnetic order is undecided, since the lowest states are too close to rank with confidence.", "Spin–orbit coupling takes the ground state's density of states at the Fermi level from 0.33 to 0.42 per eV per atom."]}, "run_times": {"this_property": ["Our DFT code, r²SCAN+rVV10 single point with independent-particle optics (5 atoms, 576 k-points, 56 empty bands, k·p interpolation between the k-points, spin-polarised): 29 min on 4 vCPUs (Intel Xeon)."]}}